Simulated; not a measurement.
{"formula": "ThZn4", "space_group": "I4/mmm", "property": "electric field gradients and quadrupole couplings", "method": {"name": "r²SCAN", "program": "dft", "known_error": "In our tests on 74 crystals, 83 quadrupole couplings of various elements lay typically 10% from the measured ones, and within 25% four times in five, though small ones can be far off."}, "notes": ["The gradients are for atoms at rest. Vzz is the tensor's principal value of largest size. A coupling is the size of eQVzz/h, for the isotope's tabulated quadrupole moment Q (Stone, IAEA, INDC(NDS)-0833, 2021). A site's number counts its element's sites in the structure's order.", "Spin–orbit coupling is left out, which can move the gradients at and beside Th. In our tests it moved some heavy elements' by next to nothing, and Bi's in Bi₂Se₃ by over half.", "We haven't compared a gradient at Th with measurement, so the known error doesn't cover it."], "caution": "Some of these results are doubtful; see the notes after them.", "structure": {"cell": {"a": 4.255, "c": 10.206}, "sites": [["Th", "2a", 0, 0, 0], ["Zn", "4d", 0, 0.5, 0.25], ["Zn", "4e", 0, 0, 0.3813]], "relaxed_in": "r²SCAN", "starting_structure": "a measured one from the Crystallography Open Database"}, "values": {"sites": {"Th": {"Vzz_1e21_V_per_m2": 21.2, "asymmetry": 0.0, "isotope": "229Th", "quadrupole_coupling_size_MHz": 1595, "highest_NQR_line_MHz": 479}, "Zn1": {"Vzz_1e21_V_per_m2": -3.55, "asymmetry": 0.0, "Vzz_axis": "along c", "isotope": "67Zn", "quadrupole_coupling_size_MHz": 10.5, "highest_NQR_line_MHz": 3.14}, "Zn2": {"Vzz_1e21_V_per_m2": 1.33, "asymmetry": 0.0, "Vzz_axis": "along c (towards a neighbouring Zn)", "isotope": "67Zn", "quadrupole_coupling_size_MHz": 3.92, "highest_NQR_line_MHz": 1.17}}}, "ground_state": {"method": "r²SCAN", "program": "dft", "energy_above_hull_meV_per_atom": 0, "magnetic_order": "none"}, "notes_on_the_results": {"notes": ["At Th, a coarser mesh of k-points may change the gradient by up to a quarter, or by 0.04 × 10²¹ V/m² where it is small."]}, "run_times": {"this_property": ["r²SCAN single point with electric field gradients, 2 runs (5 atoms): 8 s (2,025 k-points) and 27 s (4,608 k-points) on 4 vCPUs (AMD EPYC)."]}}